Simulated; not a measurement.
{"formula": "C8H12N2O6", "space_group": "P2_1/c", "property": "effective masses", "method": {"name": "r²SCAN+rVV10 without spin–orbit coupling or phonons, as the bare bands' conductivity masses, averaged over each edge's carriers at 300 K", "program": "The DFT code and BoltzTraP2 26.3.1"}, "notes": ["A carrier's mass is the harmonic mean over directions.", "The distance to the next band is the least at one k-point, among the states within 0.1 eV of the edge.", "A density-of-states mass gives the effective density of states at 300 K, and can lie under the conductivity mass where a band isn't parabolic.", "Values are capped at 50 mₑ. A heavier mass is only rough, and the interpolation's noise can make it far too light.", "Coordinates of k are in the reciprocal axes of the conventional cell.", "The remaining notes are on the crystal's structure and ground state.", "In a crystal of molecules, the gap in r²SCAN+rVV10 was typically 35 to 45% narrower than by G₀W₀ in our tests."], "values": {"electron_mass_mₑ": 8.1, "electron_masses_by_direction_mₑ": {"along b": 2.9, "normal to the bc plane": "over 50", "along c": "over 50"}, "electron_density_of_states_mass_mₑ": 11, "effective_density_of_conduction_states_at_300_K_per_cm3": 8.9e+20, "conduction_bottom_at": "Γ", "distance_to_the_next_conduction_band_eV": 0.0, "hole_mass_mₑ": "over 50", "hole_masses_by_direction_mₑ": {"along b": "over 50", "at 14° from c": "over 50", "at 14° from the normal to the bc plane": "over 50"}, "hole_density_of_states_mass_mₑ": 27, "effective_density_of_valence_states_at_300_K_per_cm3": 3.5e+21, "valence_top_at": "zone-boundary point k = (0.5, 0, 0)", "distance_to_the_next_valence_band_eV": 0.0}, "structure": {"cell": {"a": 10.224, "b": 4.522, "c": 13.033, "beta": 123.37}, "sites": [["C", "4e", 0.0721, 0.0656, 0.177], ["C", "4e", 0.2592, 0.1811, 0.133], ["C", "4e", 0.3, 0.1251, 0.5597], ["C", "4e", 0.4203, 0.049, 0.9868], ["H", "4e", 0.05, 0.6188, 0.3612], ["H", "4e", 0.087, 0.6689, 0.667], ["H", "4e", 0.146, 0.1276, 0.2735], ["H", "4e", 0.1985, 0.1053, 0.4657], ["H", "4e", 0.3272, 0.5943, 0.1015], ["H", "4e", 0.458, 0.6779, 0.8674], ["O", "4e", 0.1173, 0.2613, 0.6077], ["O", "4e", 0.297, 0.563, 0.4039], ["O", "4e", 0.3471, -0.0028, 0.2067], ["N", "4e", 0.4329, 0.2642, 0.0618]], "relaxed_in": "r²SCAN+rVV10", "starting_structure": "a measured one from the Crystallography Open Database"}, "ground_state": {"method": "r²SCAN+rVV10", "program": "dft", "energy_above_hull_meV_per_atom": 201, "magnetic_order": "none"}, "notes_on_the_results": {"notes": ["The conduction band comes within 0.02 eV of its bottom at a point near k = (0.25, 0, −0.25) too.", "Electrons, whose edge lies at Γ: 2.91 mₑ along b, 60 normal to the bc plane and 120 along c, with a harmonic mean of 8.15. Their band comes within 0.02 eV of that edge at a point near k = (0.25, 0, −0.25), where the gap counts as direct. Their density-of-states mass, with all bands and valleys, is 10.8 mₑ. At the edge's own wavevector, the next band lies 0.04 eV higher. Among the states within 0.1 eV of the edge, that vertical distance falls to zero.", "The valence band comes within 0.02 eV of its top at a point near k = (0.25, 0, −0.25) too.", "Holes, whose edge lies at the zone-boundary point k = (0.5, 0, 0): 94 mₑ along b, 240 at 14° from c and 610 at 14° from the normal to the bc plane, with a harmonic mean of 180. Their band comes within 0.02 eV of that edge at a point near k = (0.25, 0, −0.25), where the gap counts as direct. Their density-of-states mass, with all bands and valleys, is 27.1 mₑ. At the edge's own wavevector, the next band lies 0.02 eV lower. Among the states within 0.1 eV of the edge, that vertical distance falls to zero.", "The remaining notes are on the crystal's structure and ground state.", "Its volume ends 8% smaller than in the measured structure from which it began. The calculation leaves out thermal and zero-point expansion."], "on_the_method": {"known_error": "We have no test on crystals of molecules or on bands as narrow as its electrons' and holes', whose masses depend strongly on the functional, and whose real carriers often hop as small polarons."}}, "run_times": {"this_property": ["r²SCAN+rVV10 single point with band energies, 5 runs (56 atoms, 24 k-points): from 6 s (bands at 2 k-points) to 49 s (bands at 320 k-points) on 16 vCPUs, summing to 2.1 min.", "BoltzTraP2, band interpolation and Boltzmann transport (56 atoms, 6 bands, 126 irreducible k-points): 3 s on 4 vCPUs (AMD EPYC).", "Together these used 35 vCPU-minutes."]}}